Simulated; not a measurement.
{"formula": "Ga2GeTe4", "space_group": "I-4", "property": "point defect", "of": {"defect": "Ga vacancy", "site_is_one_of": [["Ga", "2a", 0, 0, 0], ["Ga", "2c", 0, 0.5, 0.25]]}, "method": {"name": "r²SCAN+rVV10 supercell at one k-point, searched from several starting structures in PBEsol, corrected for its size, and set against HSE06's band edges", "program": "VASP 6.6.1, with our DFT code for the band edges and the permittivity, and pydefect 0.10.1 for the correction"}, "notes": ["Charges from +1 to −3 were calculated, in a supercell of 56 atoms whose images lie 12.9 Å apart. There, at one mean-value k-point, away from Γ, VASP relaxed eight defect structures with PBEsol, and then, with r²SCAN+rVV10, the best at each charge that the defect held. A relaxation stops, often at its first step in the second functional, once it is predicted to gain under 4 meV more in the first or 8 meV in the second, and that gain is counted. One that runs out of steps may have up to 50 meV left. The size correction (after Kumagai and Oba) uses a static permittivity of 12.9 to 17.7 by axis."], "caution": "Some of these results are doubtful; see the notes after them.", "structure": {"cell": {"a": 6.429, "c": 11.164}, "sites": [["Ga", "2a", 0, 0, 0], ["Ga", "2c", 0, 0.5, 0.25], ["Ge", "2b", 0, 0, 0.5], ["Te", "8g", 0.2245, 0.2378, 0.8591]], "relaxed_in": "r²SCAN+rVV10", "starting_structure": "a calculated one from the Open Quantum Materials Database"}, "values": {"stable_charges": null, "transition_levels": null, "formation_energy_with_fermi_level_at_valence_band_top_eV": null, "formation_energy_with_fermi_level_in_mid_gap_eV": null}, "ground_state": {"method": "r²SCAN+rVV10", "program": "our DFT code", "energy_above_hull_meV_per_atom": 109, "magnetic_order": "none"}, "notes_on_the_results": {"notes": ["The band edges are HSE06's, by our DFT code, 0.6 eV apart. Aligned by the mean electrostatic potential, HSE06's valence-band top lies 0.12 eV below r²SCAN+rVV10's, and its conduction-band bottom 0.20 eV above r²SCAN+rVV10's, whose gap is 0.28 eV with the supercell's settings. These values leave out spin–orbit coupling, which hardly changes the ground state's gap. Unless it is said below, a deep level stays put while those edges move, so its depth changes by that edge's shift.", "The defect's levels aren't settled, since at a charge of −1 and −3 the whole cell rearranged. Started from the same rearrangement, the perfect supercell falls by 1.41 eV in PBEsol, so at the search's rough settings the crystal itself isn't stable.", "These further numbers aren't settled. States at a charge of −1 and −3 aren't counted, since the whole cell rearranged. If they are counted, then by r²SCAN+rVV10's own states, at −1 and −3, (−1/−3) lies 0.08 eV above the valence-band top. A rearranged cell's energy may include the 1.41 eV that the perfect supercell gains too. The formation energy in mid-gap is then −1.63 eV, under the conditions of growth that favour the defect most.", "The remaining notes are on the crystal's structure and ground state.", "In r²SCAN+rVV10, a gap as narrow as this crystal's is often half the real one, or less."], "on_the_method": {"known_error": "This sort of defect wasn't checked systematically, but donors' levels deeper than 0.1 eV were 0.4 eV from measured ones on average, and anion vacancies' 0.6 eV; formation energies were 0.5 eV off for Schottky and Frenkel pairs, nearly all in halides, and a like calculation of neutral oxygen vacancies was 0.8 eV off."}}, "run_times": {"this_property": ["Our DFT code, r²SCAN single point, 2 runs (7 atoms): 6 s (36 k-points) and 12 s (200 k-points) on 4 vCPUs (AMD EPYC).", "Our DFT code, r²SCAN single point with band energies, 3 runs (7 atoms): from 8 s (75 k-points, bands at 4 k-points) to 23 s (5×5×5 k-mesh, bands at 88 k-points) on 4 vCPUs (AMD EPYC), summing to 43 s.", "Our DFT code, HSE06 single point with band energies (7 atoms, 75 k-points, bands at 5 k-points): 99 s on 16 vCPUs (AMD EPYC).", "Our DFT code, r²SCAN DFPT Γ-point phonons, permittivity and Born charges with their ground state (7 atoms, 5×5×5 k-mesh, further k-points of its own for the field's response): 40 s on 16 vCPUs (AMD EPYC).", "pydefect, finite-size charge corrections, 10 runs: 2 s each on 4 vCPUs (AMD EPYC), summing to 20 s.", "Its runs, timed or not, include those on the perfect crystal, and any on an element, but not those behind its hull of competing phases."]}}